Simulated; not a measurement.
{"material": "amorphous SiO₂/largely crystalline HfO₂ with an oxide layer of 75% Sm and 25% Zr", "family": "dipole layers between amorphous silica and largely crystalline hafnia", "design": {"dopant": "Zr", "codopant": "Sm", "share": 75}, "added_cations_1e14_per_cm2": {"Sm": 5.44, "Zr": 1.81}, "method": "Learned potentials made this structure. NEP89 quenched the two films, and PET-MAD relaxed them, and then, with every mass set to 25 u, melted the middle of the stack at 5000 K, held it at 3200 K for 4.5 ps, cooled it to 1400 K in 9 ps and then to 100 K, and relaxed it. r²SCAN in our DFT code at 500 eV (PAW, Γ point, dipole correction) then relaxed it for up to 12 steps, towards 0.12 eV/Å. Atoms tagged 0 stayed where the potentials put them, and those tagged 2 moved as one body. The undoped stacks' and crystalline oxides' values were calculated beforehand in our DFT code, with the same PAW files. A threshold shift is the vacuum step of a blank, which is the same stack with a layer of HfO₂, less this stack's. The learned potential is poor for open 4f shells, so it melted Y in place of Sm, and only the DFT relaxation tells the two apart. There Sm is trivalent, with its 4f electrons held in the core, so their levels are left out of the gap.", "check_against_measurements": "This method missed its check: for six elements, differences between mean shifts were 0.32 V off, where 0.25 was allowed and predicting no change gives 0.44. That supports a large change's direction, and not its size. The other quantities are unchecked. No measured shift was compared for Sm. No measured shift was compared for Zr.", "limits": "There is no silicon channel, gate metal or fixed charge, and the layer was put at the interface by hand. The potentials have no explicit long-range electrostatics. PET-MAD's energies favour large dipoles more than r²SCAN's do, so it probably exaggerates differences between layers. The slab's free faces can set its gap. The melt's height is fixed by an assumed volume for each oxide, which the added thickness mostly repeats.", "note": "This is one small glass. Its step scatters from glass to glass by 0.6 to 1.2 V, depending on the layer, so only the mean of many is a prediction. A state's shares are as our DFT code divides it among the atoms, and another division would give other shares.", "caution": "Some of these results are doubtful; see the notes after them.", "zero_of_the_shifts": "The blank only adds HfO₂ to HfO₂, which should shift nothing, yet its vacuum step lies 0.26 ± 0.05 V from that of the stack with no layer, for an unknown cause. So the zero of these shifts is unsure by about that much, and those from the blank were mostly more negative than the measured ones.", "threshold_shift_of_all_cells_V": {"mean": -0.406, "standard_error": 0.067, "cells": 128, "mean_from_the_stack_with_no_layer": -0.142}, "r2SCAN": {"vacuum_step_hafnia_less_silica_eV": -0.895, "slab_gap_eV": 4.298, "highest_filled_state_shares": {"O": 0.95, "Si": 0.0, "Hf": 0.04, "Sm": 0.0, "Zr": 0.0}, "lowest_empty_state_shares": {"O": 0.41, "Si": 0.01, "Hf": 0.5, "Sm": 0.01, "Zr": 0.07}, "threshold_shift_V": -0.055, "largest_force_left_eV_per_angstrom": 0.074, "dopants": {"Sm": {"effective_coordination_number": 5.51, "oxygen_bond_angstrom": 2.34, "share_of_its_oxygens_on_Si": 0.72, "share_of_its_oxygens_on_Hf": 0.44}, "Zr": {"effective_coordination_number": 5.05, "oxygen_bond_angstrom": 2.067, "share_of_its_oxygens_on_Si": 0.55, "share_of_its_oxygens_on_Hf": 0.55}}, "Si_O_Si_bridges": 38, "oxygens_on_one_Si": 21, "O_O_bonds": 0}, "structure_from_the_learned_potentials": {"cell_angstrom": [10.5, 10.5, 29.0], "elements": "O O O O Si O O Si O O O Si O O Si O O Si O O O O O O O O O O Si O Si O Si O O Si O Si O O O O Si O Si O O Si O O Si Si Si O O Si O O O O O Si Si O Si Si O Si Si Si O O O O O O O O O O Hf Hf Hf Hf Hf O Hf O O Hf Hf O O O O O O O O Hf O O O Hf Hf O Hf O O Hf Hf O Hf O O Hf O O O O O O Hf O O Hf Hf Hf O O Hf Hf Hf O Hf O O O O O O O O O O Sm O Sm O O O O O Sm Sm Zr O Sm O O Sm O O O Zr", "tags": "010000101011000010001100101101100111011101101010101010001111111000110110212121212221211122121222221122121221111222212111122112112111222211111221111111111111111111111", "positions_angstrom": [[1.927, 1.31, 7.512], [7.179, 8.95, 12.419], [3.949, 4.829, 5.74], [0.362, 1.265, 5.391], [1.901, 1.433, 5.879], [4.692, 8.739, 5.256], [2.068, 2.628, 16.624], [2.369, 4.428, 5.87], [10.267, 2.304, 13.242], [0.579, 6.617, 7.314], [10.116, 6.356, 11.98], [6.19, 5.112, 11.766], [9.398, 4.539, 7.091], [5.057, 4.369, 7.941], [8.849, 8.543, 5.936], [2.846, 0.21, 5.364], [0.964, 9.66, 12.121], [0.757, 1.27, 8.628], [10.086, 7.746, 5.215], [2.122, 8.178, 5.735], [9.132, 0.063, 11.302], [6.625, 4.555, 16.421], [7.41, 8.107, 5.303], [7.438, 3.297, 8.317], [5.305, 2.461, 9.718], [5.612, 6.641, 6.55], [4.905, 7.938, 9.48], [2.799, 6.797, 10.702], [5.364, 5.053, 6.51], [9.193, 4.194, 10.903], [2.842, 3.258, 15.278], [6.166, 9.104, 7.374], [8.04, 3.655, 6.84], [1.225, 3.846, 11.62], [0.373, 5.204, 9.413], [8.79, 8.134, 9.153], [9.86, 1.13, 7.823], [9.375, 2.039, 14.568], [4.152, 1.4, 11.854], [0.512, 2.655, 9.429], [2.357, 2.89, 5.317], [7.64, 9.14, 9.775], [9.15, 7.336, 16.972], [6.804, 4.389, 6.029], [0.231, 3.909, 10.383], [1.598, 4.3, 7.326], [4.11, 8.597, 12.072], [5.981, 8.136, 6.067], [6.593, 0.724, 11.311], [1.528, 5.65, 5.116], [5.148, 1.125, 10.601], [9.491, 1.085, 6.236], [6.039, 3.703, 9.045], [8.904, 10.156, 5.784], [3.611, 9.394, 7.562], [0.962, 7.053, 5.797], [5.804, 3.882, 12.686], [10.18, 8.587, 9.916], [8.513, 6.637, 9.748], [1.014, 0.258, 9.839], [6.302, 4.794, 10.19], [7.624, 9.949, 11.218], [4.228, 7.435, 10.875], [8.875, 8.168, 7.51], [4.966, 9.235, 8.453], [0.256, 5.11, 7.829], [5.227, 6.465, 11.839], [8.867, 5.806, 11.117], [3.306, 9.262, 5.963], [0.044, 9.9, 10.835], [4.909, 10.487, 9.476], [8.444, 2.309, 6.016], [2.572, 6.572, 23.822], [2.665, 0.039, 20.194], [2.568, 1.323, 23.825], [4.324, 4.672, 18.244], [6.07, 9.012, 23.881], [2.346, 7.611, 19.688], [4.317, 1.363, 21.871], [5.095, 7.053, 15.062], [9.571, 5.201, 22.351], [4.321, 2.616, 23.455], [0.822, 7.865, 23.453], [2.108, 4.03, 18.195], [7.819, 7.865, 23.452], [0.619, 3.093, 19.064], [0.407, 7.025, 19.57], [0.894, 0.368, 17.904], [7.82, 1.365, 21.87], [0.821, 2.615, 23.454], [7.06, 8.912, 19.096], [2.571, 9.013, 23.884], [7.913, 3.906, 19.078], [0.822, 4.086, 22.065], [0.816, 1.364, 21.869], [2.571, 3.764, 23.882], [9.569, 6.569, 23.823], [7.818, 6.615, 21.868], [5.226, 9.267, 18.112], [1.031, 1.301, 19.7], [6.069, 6.572, 23.823], [9.571, 3.761, 23.876], [8.748, 7.868, 19.665], [2.573, 10.451, 22.356], [4.357, 8.87, 16.368], [6.07, 1.323, 23.825], [6.07, 5.202, 22.352], [1.048, 5.733, 18.141], [9.71, 5.513, 20.296], [7.788, 5.901, 19.752], [4.574, 3.526, 19.979], [7.82, 9.338, 22.065], [6.07, 10.452, 22.355], [9.571, 9.009, 23.876], [6.071, 3.763, 23.88], [7.922, 1.874, 19.487], [4.318, 6.613, 21.866], [8.75, 2.147, 17.596], [8.038, 8.529, 17.011], [3.123, 2.33, 19.213], [5.951, 4.966, 20.34], [4.32, 4.086, 22.065], [4.32, 7.864, 23.453], [7.539, 0.228, 18.411], [3.678, 0.324, 17.187], [7.821, 2.616, 23.453], [4.38, 0.417, 19.168], [8.385, 4.051, 17.039], [4.32, 9.336, 22.066], [2.895, 4.967, 20.169], [4.799, 5.322, 16.255], [4.015, 6.619, 19.426], [9.572, 10.451, 22.353], [0.824, 9.338, 22.066], [2.571, 5.201, 22.352], [7.82, 4.088, 22.064], [5.95, 10.116, 20.317], [5.789, 2.046, 19.411], [8.567, 6.02, 17.794], [3.878, 7.025, 17.342], [9.486, 3.569, 15.324], [9.571, 1.319, 23.826], [0.82, 6.612, 21.868], [1.498, 6.466, 14.023], [4.493, 3.462, 15.226], [1.514, 6.903, 16.141], [6.085, 7.144, 19.313], [5.681, 2.068, 13.756], [10.239, 0.868, 15.419], [7.627, 5.775, 12.18], [9.78, 6.686, 15.643], [2.022, 3.698, 13.965], [2.397, 8.998, 15.806], [1.892, 1.922, 12.595], [9.328, 10.499, 17.239], [1.952, 0.527, 16.167], [10.488, 8.044, 17.704], [1.465, 7.516, 12.193], [2.896, 1.529, 14.585], [9.605, 0.695, 20.057], [0.155, 4.738, 13.594], [7.78, 1.739, 14.407], [5.217, 9.716, 14.706], [2.714, 4.867, 16.154], [5.564, 8.277, 13.412]]}, "structure_after_r2SCAN": {"cell_angstrom": [10.5, 10.5, 29.0], "elements": "O O O O Si O O Si O O O Si O O Si O O Si O O O O O O O O O O Si O Si O Si O O Si O Si O O O O Si O Si O O Si O O Si Si Si O O Si O O O O O Si Si O Si Si O Si Si Si O O O O O O O O O O Hf Hf Hf Hf Hf O Hf O O Hf Hf O O O O O O O O Hf O O O Hf Hf O Hf O O Hf Hf O Hf O O Hf O O O O O O Hf O O Hf Hf Hf O O Hf Hf Hf O Hf O O O O O O O O O O Sm O Sm O O O O O Sm Sm Zr O Sm O O Sm O O O Zr", "tags": "010000101011000010001100101101100111011101101010101010001111111000110110212121212221211122121222221122121221111222212111122112112111222211111221111111111111111111111", "positions_angstrom": [[1.927, 1.31, 7.512], [7.301, 8.897, 12.31], [3.949, 4.829, 5.74], [0.362, 1.265, 5.391], [1.901, 1.433, 5.879], [4.692, 8.739, 5.256], [2.28, 2.301, 16.489], [2.369, 4.428, 5.87], [10.256, 2.161, 12.958], [0.579, 6.617, 7.314], [10.118, 6.459, 11.99], [6.262, 4.998, 11.753], [9.398, 4.539, 7.091], [5.057, 4.369, 7.941], [8.849, 8.543, 5.936], [2.846, 0.21, 5.364], [1.054, 9.702, 12.084], [0.757, 1.27, 8.628], [10.086, 7.746, 5.215], [2.122, 8.178, 5.735], [9.207, 0.062, 11.258], [6.782, 4.192, 16.221], [7.41, 8.107, 5.303], [7.438, 3.297, 8.317], [5.311, 2.45, 9.679], [5.612, 6.641, 6.55], [5.001, 7.915, 9.438], [2.887, 6.72, 10.511], [5.364, 5.053, 6.51], [9.268, 4.244, 11.003], [2.976, 3.002, 15.141], [6.166, 9.104, 7.374], [8.04, 3.655, 6.84], [1.337, 3.857, 11.55], [0.364, 5.205, 9.406], [8.834, 8.139, 9.142], [9.86, 1.13, 7.823], [9.56, 1.747, 14.346], [4.252, 1.296, 11.798], [0.472, 2.644, 9.43], [2.357, 2.89, 5.317], [7.705, 9.185, 9.702], [9.272, 6.882, 16.702], [6.804, 4.389, 6.029], [0.27, 3.916, 10.388], [1.598, 4.3, 7.326], [4.216, 8.456, 12.012], [5.981, 8.136, 6.067], [6.686, 0.723, 11.248], [1.528, 5.65, 5.116], [5.234, 1.106, 10.55], [9.491, 1.085, 6.236], [6.047, 3.698, 9.03], [8.904, 10.156, 5.784], [3.611, 9.394, 7.562], [0.962, 7.053, 5.797], [5.977, 3.728, 12.638], [10.244, 8.59, 9.878], [8.534, 6.659, 9.76], [1.077, 0.264, 9.823], [6.403, 4.754, 10.169], [7.709, 9.947, 11.155], [4.308, 7.324, 10.786], [8.875, 8.168, 7.51], [4.966, 9.235, 8.453], [0.256, 5.11, 7.829], [5.23, 6.302, 11.77], [8.896, 5.861, 11.148], [3.306, 9.262, 5.963], [0.108, 9.89, 10.81], [4.945, 10.479, 9.45], [8.444, 2.309, 6.016], [2.785, 6.188, 23.579], [2.848, -0.336, 19.954], [2.781, 0.939, 23.582], [4.535, 4.362, 18.037], [6.282, 8.628, 23.638], [2.514, 7.258, 19.436], [4.53, 0.978, 21.628], [5.31, 6.809, 14.901], [9.783, 4.817, 22.108], [4.533, 2.231, 23.212], [1.034, 7.48, 23.21], [2.257, 3.688, 18.051], [8.032, 7.481, 23.209], [0.772, 2.697, 18.845], [0.553, 6.673, 19.369], [1.061, -0.006, 17.627], [8.032, 0.981, 21.627], [1.033, 2.23, 23.21], [7.245, 8.508, 18.882], [2.783, 8.628, 23.641], [8.113, 3.462, 18.889], [1.034, 3.702, 21.822], [1.029, 0.979, 21.626], [2.783, 3.38, 23.639], [9.782, 6.185, 23.58], [8.03, 6.23, 21.625], [5.329, 8.851, 18.023], [1.2, 0.894, 19.439], [6.281, 6.187, 23.58], [9.783, 3.376, 23.633], [8.947, 7.476, 19.424], [2.785, 10.067, 22.113], [4.573, 8.585, 16.202], [6.282, 0.938, 23.582], [6.283, 4.817, 22.109], [1.184, 5.371, 17.984], [9.909, 5.13, 20.066], [7.986, 5.474, 19.519], [4.786, 3.176, 19.724], [8.032, 8.954, 21.822], [6.283, 10.067, 22.112], [9.783, 8.625, 23.633], [6.283, 3.379, 23.636], [8.095, 1.401, 19.226], [4.531, 6.228, 21.623], [8.916, 1.713, 17.365], [8.104, 8.017, 16.753], [3.294, 1.99, 19.045], [6.178, 4.573, 20.112], [4.532, 3.701, 21.822], [4.532, 7.479, 23.21], [7.691, -0.214, 18.083], [3.928, 0.026, 16.992], [8.033, 2.231, 23.21], [4.571, 0.074, 18.974], [8.525, 3.617, 16.854], [4.533, 8.952, 21.823], [3.096, 4.62, 19.943], [4.986, 5.021, 16.069], [4.199, 6.292, 19.2], [9.784, 10.066, 22.11], [1.037, 8.953, 21.823], [2.783, 4.816, 22.109], [8.032, 3.703, 21.821], [6.226, 9.81, 20.085], [5.971, 1.684, 19.135], [8.78, 5.571, 17.575], [4.047, 6.717, 17.125], [9.645, 3.214, 15.193], [9.783, 0.934, 23.582], [1.032, 6.228, 21.625], [1.733, 6.25, 13.873], [4.623, 3.228, 15.051], [1.759, 6.637, 16.019], [6.3, 6.733, 19.067], [5.788, 1.74, 13.687], [10.574, 0.609, 15.073], [7.628, 5.81, 12.188], [9.897, 6.243, 15.365], [2.015, 3.423, 13.931], [2.65, 8.744, 15.571], [1.949, 1.735, 12.416], [9.47, 10.049, 16.8], [2.182, 0.254, 15.944], [10.577, 7.669, 17.408], [1.614, 7.475, 12.12], [3.134, 1.302, 14.415], [9.786, 0.262, 19.835], [0.143, 4.628, 13.538], [7.992, 1.31, 14.35], [5.436, 9.49, 14.57], [2.887, 4.559, 16.032], [5.751, 8.043, 13.277]]}, "notes_on_the_results": {"known_limit": "Where our DFT code holds a lanthanide's 4f shell in the core, it uses pslibrary's PAW files with an added f projector. That projector was set by agreement with VASP, so a repeat in VASP isn't wholly independent. "}, "run_times": ["melt and quench of 2 cells with the learned potential PET-MAD, 64 runs (165 atoms): 2,221 to 6,675 s each on 4 vCPUs (AMD EPYC, Intel Xeon).", "r²SCAN relaxation in our DFT code, 128 runs (165 atoms): 161 to 1,222 s each on 16 vCPUs (AMD EPYC, Intel Xeon).", "HSE06 single point in our DFT code, 4 runs (165 atoms): 526 to 1,057 s each on 16 vCPUs (AMD EPYC, Intel Xeon)."]}